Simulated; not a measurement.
{"formula": "Tl2SnCl6", "space_group": "Fm-3m", "property": "Seebeck coefficient against doping and temperature", "of": {"carriers": "holes"}, "method": {"name": "Boltzmann equation at a constant relaxation time, on HSE06's bands with spin–orbit coupling", "program": "The DFT code and BoltzTraP2 26.3.1", "known_error": "In our only tests with gaps over 1 eV in r²SCAN, on three oxides and TiCoSb, whose gaps reach 2.2 eV, it fell short of all 14 measured coefficients, typically by a third. Our tests had bands that were fitted to HSE06's levels at fewer k-points."}, "notes": ["Each mass is that of one parabolic band with as many holes and the same conductivity or Seebeck coefficient.", "While one sign of carrier conducts, the coefficient depends on how the relaxation time changes with energy, and not on its length. The second set of values has scattering in proportion to the density of states, which in doped crystals missed measurements by more, nearly always falling short, and sometimes had the wrong sign.", "Doping only moves the Fermi level in the static crystal's bands, which is crude at 10²¹ per cm³. Phonon drag and polarons are left out, and whether the crystal can be so doped or so heated isn't calculated.", "The remaining notes are on the crystal's structure and ground state.", "Without spin–orbit coupling, the gap in r²SCAN+rVV10 of a halide of Tl or Pb is typically about 10% too narrow."], "caution": "Some of these results are doubtful; see the notes after them.", "structure": {"cell": {"a": 9.87}, "sites": [["Tl", "8c", 0.25, 0.25, 0.25], ["Sn", "4a", 0, 0, 0], ["Cl", "24e", 0.247, 0, 0]], "relaxed_in": "r²SCAN+rVV10", "starting_structure": "a measured one from the Crystallography Open Database"}, "values": {"net_doping_per_cm3": [1e+18, 1e+19, 1e+20, 1e+21], "seebeck_coefficient_microvolt_per_K": {"300 K": [605, 408, 217, 70], "600 K": [703, 505, 310, 138], "900 K": [768, 570, 373, 190]}, "seebeck_coefficient_with_scattering_by_density_of_states_microvolt_per_K": {"300 K": [554, 357, 169, 23], "600 K": [638, 440, 244, 64], "900 K": [694, 496, 298, 110]}, "conductivity_over_relaxation_time_1e18_per_ohm_m_s": {"300 K": [0.026, 0.26, 2.5, 21], "600 K": [0.021, 0.21, 2.0, 17], "900 K": [0.016, 0.16, 1.5, 13]}, "fermi_level_below_the_valence_band_top_eV": {"300 K": [-0.12, -0.06, 0.01, 0.13], "600 K": [-0.3, -0.18, -0.06, 0.1], "900 K": [-0.51, -0.33, -0.15, 0.05]}, "conductivity_mass_in_electron_masses": {"300 K": [1.1, 1.1, 1.1, 1.3], "600 K": [1.3, 1.3, 1.4, 1.7], "900 K": [1.8, 1.8, 1.8, 2.1]}, "seebeck_mass_in_electron_masses": {"300 K": [2.4, 2.4, 2.4, 2.4], "600 K": [2.5, 2.5, 2.6, 2.7], "900 K": [2.8, 2.8, 2.8, 2.9]}, "highest_power_factor_over_relaxation_time_1e10_W_per_m_K2_s": {"300 K": 14, "600 K": 33, "900 K": 48}, "doping_at_that_power_factor_per_cm3": {"300 K": 3e+20, "600 K": 8e+20, "900 K": 1e+21}, "seebeck_coefficient_at_that_power_factor_microvolt_per_K": {"300 K": 139, "600 K": 153, "900 K": 190}, "gap_of_these_bands_eV": 3.46}, "ground_state": {"method": "r²SCAN+rVV10", "program": "dft", "energy_above_hull_meV_per_atom": 0, "magnetic_order": "none"}, "notes_on_the_results": {"notes": ["HSE06's levels were calculated at every k-point. A rough fit to them, from r²SCAN's bands, served only to choose the first of those k-points.", "The bands have a gap of 3.46 eV, against a gap of 2.83 eV in r²SCAN with spin–orbit coupling.", "Within 0.3 eV of their top, the valence bands have maxima at X (3 valleys), at Γ (one valley, shared by 2 bands, 0.20 eV lower), at W (6 valleys, 0.22 eV lower), at X (3 valleys, 0.22 eV lower) and further off at other points. Valleys with a barrier of under 15 meV between them count as one. Where two bands cross, the interpolation can make the crossing look like a valley.", "The sums count the calculated bands' states within 1.2 eV of the band edges, with BoltzTraP2's limit on the Fermi function's argument (fd._FD_XMAX) set to 60. For the second set, our script finds the mean squared velocity at each energy in bins of 0.005 meV, on up to eight randomly shifted k-meshes.", "BoltzTraP2 interpolated the bands from 57 k-points that symmetry leaves distinct, and misses further points near the edges by about 5 meV. As a check, the sums were repeated with those further points in the interpolation, with other random shifts. That changes the given tables of Seebeck coefficients and conductivities by 5% or less, with a coefficient's size taken as at least 86 μV/K and at most 500.", "The highest power factor is sought among the dopings of 10¹⁷ to 10²¹ per cm³ that give the coefficient the carriers' own sign, and leave the Fermi level within 0.5 eV of the gap. At 900 K it is still rising at one of those limits."]}, "run_times": {"this_property": ["r²SCAN single point, 2 runs (9 atoms): 7 s (4×4×4 k-mesh) and 8 s (6×6×6 k-mesh) on 4 vCPUs (AMD EPYC).", "r²SCAN single point with band energies, 2 runs (9 atoms, 4×4×4 k-mesh): 6 s (bands at 5 k-points) and 8 s (bands at 20 k-points) on 4 vCPUs (AMD EPYC).", "r²SCAN+SOC single point with band energies, 4 runs (9 atoms, 4×4×4 k-mesh): from 8 s (bands at 16 k-points) to 17 s (bands at 68 k-points) on 16 vCPUs (AMD EPYC), summing to 42 s.", "r²SCAN+SOC single point with band energies, 2 runs (9 atoms, 4×4×4 k-mesh): 13 s (bands at 3 k-points) and 17 s (bands at 7 k-points) on 4 vCPUs (AMD EPYC).", "Gaussian-process model of a hybrid's correction to the bands, 5 runs: 1 to 3 s each on 4 vCPUs (AMD EPYC), summing to 11 s.", "HSE06+SOC single point with band energies, 4 runs (9 atoms, 16 k-points, light settings): from 31 s (bands at 5 k-points) to 80 s (bands at 28 k-points) on 16 vCPUs (AMD EPYC), summing to 3.9 min.", "HSE06+SOC single point with band energies (9 atoms, 16 k-points, bands at 105 k-points, light settings): 7.3 min on 16 vCPUs (Intel Xeon).", "BoltzTraP2, band interpolation and Boltzmann transport, 2 runs (9 atoms, 12 bands): 16 s (57 irreducible k-points) and 20 s (93 irreducible k-points) on 4 vCPUs (AMD EPYC).", "BoltzTraP2, band interpolation and search for valleys (9 atoms, 12 bands, 57 irreducible k-points): 3 s on 4 vCPUs (AMD EPYC).", "Together these used 3.3 vCPU-hours."]}}